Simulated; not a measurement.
{"material": "amorphous Hf₇₀Ta₁₂Zr₁₀La₈ oxide", "nominal_atomic_percent": {"Hf": 23.18, "La": 2.65, "O": 66.89, "Ta": 3.97, "Zr": 3.31}, "how_its_cells_were_made": "The learned potential PET-MAD-S 1.6 cooled 6 melts of about 101 atoms (starting temperature 4100 to 4400 K) at 90 to 96 K/ps, with its pressure corrected to DFT's, to 45% of their starting temperature, and then to 300 K in a few ps. VASP, in r²SCAN+rVV10 without spin, then relaxed each glass's atoms and volume at 0 K. Springs kept the hot anions from pairing. So fast a quench leaves more disorder than a real glass has, and the composition may really crystallise or unmix.", "cell": "Number 2 of 6. One cell's values scatter about the glass's.", "atoms_in_the_cell": {"Hf": 23, "La": 4, "O": 68, "Ta": 4, "Zr": 3}, "structure": {"method": "A learned potential's quench, last relaxed in r²SCAN+rVV10 by our DFT code.", "cubic_cell_side_angstrom": 10.886, "positions_angstrom": {"Hf": [[3.52, 1.61, 6.45], [3.42, 6.83, 5.8], [4.73, 4.97, 0.79], [1.31, 8.72, 3.45], [8.22, 0.69, 4.34], [7.78, 10.41, 10.64], [10.23, 2.82, 2.58], [1.96, 3.2, 0.59], [9.92, 2.37, 10.1], [9.11, 6.81, 8.01], [4.36, 4.8, 8.37], [7.31, 4.84, 9.71], [9.07, 9.86, 7.34], [2.37, 8.64, 0.15], [2.0, 4.72, 3.51], [6.96, 2.69, 1.56], [10.63, 1.42, 6.4], [2.6, 1.25, 3.48], [8.99, 3.99, 5.23], [0.09, 6.42, 5.43], [6.79, 6.7, 6.0], [5.75, 3.11, 4.64], [10.62, 10.63, 1.36]], "La": [[1.2, 4.05, 8.1], [10.53, 6.36, 0.92], [5.58, 8.24, 9.16], [4.44, 0.96, 10.55]], "O": [[1.32, 2.75, 3.37], [2.34, 1.91, 9.97], [10.59, 7.97, 4.34], [9.01, 5.95, 9.84], [10.24, 3.47, 6.7], [3.99, 0.23, 4.79], [1.62, 1.48, 5.76], [5.27, 8.19, 6.2], [10.29, 8.39, 8.36], [9.0, 5.9, 6.06], [0.41, 8.63, 1.57], [3.16, 1.61, 1.65], [9.85, 2.19, 4.54], [3.23, 8.39, 4.4], [2.93, 6.42, 8.0], [0.1, 6.08, 7.58], [3.35, 0.47, 8.03], [1.19, 7.12, 10.12], [7.43, 9.89, 3.5], [4.97, 5.7, 6.59], [5.72, 4.03, 2.73], [0.56, 4.44, 1.8], [1.56, 7.82, 6.3], [10.68, 4.87, 4.2], [6.85, 10.74, 5.8], [8.7, 0.98, 7.7], [0.33, 3.92, 10.22], [7.16, 6.23, 8.05], [6.59, 8.8, 0.42], [7.0, 7.3, 4.06], [3.47, 6.91, 0.83], [4.0, 6.0, 3.98], [3.16, 4.33, 1.88], [3.74, 2.85, 4.51], [9.57, 10.7, 5.52], [8.86, 2.9, 0.84], [5.33, 8.87, 2.87], [5.47, 2.09, 6.49], [1.3, 10.4, 10.82], [1.07, 10.75, 3.11], [6.6, 1.76, 3.45], [0.16, 10.56, 7.5], [9.33, 0.88, 2.55], [8.43, 6.95, 2.0], [1.76, 6.71, 2.93], [7.1, 4.82, 0.82], [8.2, 8.16, 6.65], [8.49, 3.93, 3.1], [7.68, 2.5, 5.78], [0.33, 1.83, 0.98], [6.33, 0.8, 8.94], [5.65, 6.61, 1.92], [5.45, 5.87, 9.87], [2.91, 9.06, 2.05], [8.29, 3.12, 9.06], [8.79, 9.51, 1.29], [2.21, 9.12, 8.8], [6.69, 0.84, 0.77], [3.31, 3.38, 7.45], [4.12, 9.45, 10.38], [1.95, 5.39, 5.5], [7.71, 9.34, 8.93], [3.26, 4.41, 10.14], [9.61, 0.35, 10.42], [5.44, 3.1, 0.24], [0.26, 1.9, 8.45], [6.07, 3.7, 8.37], [6.92, 4.84, 4.97]], "Ta": [[3.95, 7.46, 2.64], [7.27, 8.5, 2.2], [1.32, 7.63, 8.23], [7.04, 2.02, 7.74]], "Zr": [[1.54, 0.28, 8.93], [5.49, 9.73, 4.8], [7.15, 5.55, 2.9]]}}, "density": {"method": "The volume that VASP's r²SCAN+rVV10 gave after the learned potential's quench.", "known_error": "It was 4% from the measured density (root mean square) in 45 oxide glasses and dense films.", "g_per_cm3": 8.68}, "thermal_conductivity": {"method": "Calculated by the harmonic theory of Allen and Feldman, in r²SCAN+rVV10 without spin, by our plane-wave PAW DFT code. That relaxed the cell's atoms again at its volume, to 0.003 eV/Å, and found its force constants by perturbation theory, at 500 eV and Γ. They were interpolated to 4×4×4 wavevectors, with the long-ranged forces of the Born charges. A mode's diffusivity sums its couplings to the others by the heat flux, and we gave that sum's delta function a Gaussian's standard deviation of 1.1 meV, which is four spacings of the lower half of the modes. The modes have Bose–Einstein statistics, and the structure is frozen at every temperature. Anharmonicity, the long free paths of sound waves, any electrons' heat and a film's interfaces are left out.", "known_error": "It usually reads low, and it failed its check on films. For about 55 bulk oxide glasses at room temperature, it gave a median 0.8 of the measured value, and 0.65 to 1.1 for eight in ten. About a quarter of those were measured as diffusivities, which we multiplied by our own heat capacities. For 19 oxide and nitride films the median was 0.8 too, but that range was 0.5 to 1.6, and it predicted the changes between one laboratory's films no better than assuming none. In–Zn and In–Ga–Zn oxides read 0.45 to 0.75, and no oxide of Hf or Zr could be checked. Other temperatures are nearly unchecked, and the cold values can be much lower still, as Si₃N₄'s was at 100 K.", "at_300_k_w_per_m_k": 0.818, "along_x_y_and_z_at_300_k_w_per_m_k": [0.875, 0.789, 0.788], "by_temperature_w_per_m_k": {"100 K": 0.398, "150 K": 0.552, "200 K": 0.67, "250 K": 0.756, "300 K": 0.818, "400 K": 0.894, "500 K": 0.936, "600 K": 0.961}}, "dielectric_response": {"method": "Perturbation theory in r²SCAN+rVV10 by our DFT code, on a shifted 2×2×2 mesh, with the ions' part from the harmonic modes at Γ. One soft mode can dominate that part in a cell.", "known_error": "These weren't themselves checked against measurements. In 356 oxide cells both constants were a median 2% above those of a method in VASP, whose static constant erred by about 25% against measured oxides. That one was 1.6 to 1.8 times too high for five of nine films with much La or Zr, and only 0.4 to 0.6 of the four highest measured constants, those of Nb₂O₅, SrTa₂O₆, LaLuO₃ and a bismuth borate.", "electronic_dielectric_constant": 4.46, "static_dielectric_constant": 21.0, "mean_born_charges_e": {"Hf": 4.98, "La": 4.43, "O": -2.52, "Ta": 5.93, "Zr": 5.0}}, "run_times": ["r²SCAN+rVV10 relaxation, perturbation theory with a field and Allen–Feldman sums in our DFT code (102 atoms): 852 s on 16 vCPUs (AMD EPYC)."]}